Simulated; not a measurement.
{"formula": "Zr3CrCo8", "space_group": "R3m", "property": "Bader charges", "method": {"name": "r²SCAN, with Bader's analysis of the density", "program": "our DFT code", "known_error": "In our tests on over 100 crystals, our DFT code's and VASP's mean charges of an element differed by 0.01 e in the median, and by about 0.3 e at most, in perchlorates, where our DFT code's match a calculation with all the electrons."}, "notes": ["Sites are numbered by element in the order of the structure's list, and are given only where an element's atoms differ by 0.05 e or more.", "A Bader charge is not an oxidation state: in a salt it's usually smaller, and in an alloy it also counts how the atoms share the space.", "Our own script averages the atoms' charges, and gives any maximum of the density on a bond between two like atoms of a non-metal or metalloid to those atoms.", "Electrons between the atoms, as in an electride, count as an atom's unless the density has a maximum there.", "The remaining notes are on the crystal's structure and ground state.", "r²SCAN puts the magnetic metals Cr, Fe and Co too low in energy beside many of their compounds, so one that has been made can seem unstable, most of all where that element is among its competing phases.", "r²SCAN can give a metal moments that are too large, or that the real one lacks, and can choose the wrong order."], "structure": {"cell": {"a": 4.854, "c": 23.905}, "sites": [["Zr", "3a", 0, 0, 0], ["Zr", "3a", 0, 0, 0.1291], ["Zr", "3a", 0, 0, 0.5128], ["Cr", "3a", 0, 0, 0.6325], ["Co", "3a", 0, 0, 0.3176], ["Co", "3a", 0, 0, 0.8174], ["Co", "9b", 0.1669, 0.8331, 0.4009], ["Co", "9b", 0.1666, 0.8334, 0.9012]], "relaxed_in": "r²SCAN", "starting_structure": "a calculated one from the Alexandria database"}, "values": {"mean_charges_e": {"Zr": 1.45, "Cr": 0.47, "Co": -0.6}, "charges_of_unlike_sites_e": {"Zr1": 1.49, "Zr2": 1.43, "Zr3": 1.44, "Co1": -0.51, "Co2": -0.66, "Co3": -0.61, "Co4": -0.6}, "mean_basin_volumes_Å3": {"Zr": 13.5, "Cr": 12.9, "Co": 13.6}}, "ground_state": {"method": "r²SCAN", "program": "our DFT code", "energy_above_hull_meV_per_atom": 38, "magnetic_order": "ferromagnetic"}, "run_times": {"this_property": ["Our DFT code, r²SCAN single point with Bader charges (12 atoms, 784 k-points, spin-polarised): 50 s on 16 vCPUs (AMD EPYC)."]}}